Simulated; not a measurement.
{"material": "amorphous SiO₂/largely crystalline HfO₂ with an oxide layer of 50% C and 50% Dy", "family": "dipole layers between amorphous silica and largely crystalline hafnia", "design": {"dopant": "Dy", "codopant": "C", "share": 50}, "added_cations_1e14_per_cm2": {"C": 3.63, "Dy": 3.63}, "method": "Learned potentials made this structure. NEP89 quenched the two films, and PET-MAD relaxed them, and then, with every mass set to 25 u, melted the middle of the stack at 5000 K, held it at 3200 K for 4.5 ps, cooled it to 1400 K in 9 ps and then to 100 K, and relaxed it. r²SCAN in our DFT code at 500 eV (PAW, Γ point, dipole correction) then relaxed it for up to 12 steps, towards 0.12 eV/Å. Atoms tagged 0 stayed where the potentials put them, and those tagged 2 moved as one body. The undoped stacks' and crystalline oxides' values were calculated beforehand in our DFT code, with the same PAW files. A threshold shift is the vacuum step of a blank, which is the same stack with a layer of HfO₂, less this stack's. The learned potential is poor for open 4f shells, so it melted Y in place of Dy, and only the DFT relaxation tells the two apart. There Dy is trivalent, with its 4f electrons held in the core, so their levels are left out of the gap. In trials with C alone, no chain of bonds joined the silica to the hafnia in 12 of 16 cells. The shift of such a cell is that of two separate faces with the oxide between them, and not of a bonded gate stack. About half of the carbon was free CO₂.", "check_against_measurements": "This method missed its check: for six elements, differences between mean shifts were 0.32 V off, where 0.25 was allowed and predicting no change gives 0.44. That supports a large change's direction, and not its size. The other quantities are unchecked. No measured shift was compared for C. Measured with Dy alone, in other stacks: about −0.25 V from a 1 nm cap, of which an unknown share reached the interface (Van Elshocht et al., Journal of Vacuum Science and Technology B 27, 209, 2009).", "limits": "There is no silicon channel, gate metal or fixed charge, and the layer was put at the interface by hand. The potentials have no explicit long-range electrostatics. PET-MAD's energies favour large dipoles more than r²SCAN's do, so it probably exaggerates differences between layers. The slab's free faces can set its gap. The melt's height is fixed by an assumed volume for each oxide, which the added thickness mostly repeats.", "note": "This is one small glass. Its step scatters from glass to glass by 0.6 to 1.2 V, depending on the layer, so only the mean of many is a prediction. A state's shares are as our DFT code divides it among the atoms, and another division would give other shares.", "caution": "Some of these results are doubtful; see the notes after them.", "zero_of_the_shifts": "The blank only adds HfO₂ to HfO₂, which should shift nothing, yet its vacuum step lies 0.26 ± 0.05 V from that of the stack with no layer, for an unknown cause. So the zero of these shifts is unsure by about that much, and those from the blank were mostly more negative than the measured ones.", "threshold_shift_of_all_cells_V": {"mean": -0.302, "standard_error": 0.087, "cells": 124, "mean_from_the_stack_with_no_layer": -0.033}, "r2SCAN": {"vacuum_step_hafnia_less_silica_eV": -0.839, "slab_gap_eV": 4.383, "highest_filled_state_shares": {"Si": 0.0, "O": 0.95, "Hf": 0.04, "C": 0.0, "Dy": 0.0}, "lowest_empty_state_shares": {"Si": 0.0, "O": 0.39, "Hf": 0.6, "C": 0.0, "Dy": 0.01}, "threshold_shift_V": -0.013, "largest_force_left_eV_per_angstrom": 0.333, "dopants": {"C": {"effective_coordination_number": 2.7, "oxygen_bond_angstrom": 1.249, "share_of_its_oxygens_on_Si": 0.0, "share_of_its_oxygens_on_Hf": 0.45}, "Dy": {"effective_coordination_number": 5.75, "oxygen_bond_angstrom": 2.286, "share_of_its_oxygens_on_Si": 0.23, "share_of_its_oxygens_on_Hf": 0.59}}, "Si_O_Si_bridges": 46, "oxygens_on_one_Si": 4, "O_O_bonds": 0}, "structure_from_the_learned_potentials": {"cell_angstrom": [10.5, 10.5, 30.0], "elements": "Si O Si O O O O O O Si O O O O Si Si O Si O Si O O O O Si O Si Si O O Si O O Si Si Si O O O Si O Si O O O Si Si Si Si O O O O O O O O O O O Si Si O O Si O O Si O O O O O O O Hf Hf O O Hf O O O Hf O O Hf O Hf O O Hf O Hf O O Hf Hf O O Hf O O Hf O O O O Hf Hf Hf O O O O O Hf O Hf O O O O O O O O Hf Hf O O O Hf Hf Hf O O O O O O Hf Hf O C Dy O O O Dy O O O O C Dy O Dy C O O O O O O C", "tags": "0001010000110101000111100111100111110110010100100001100100011101111000111121211111212121212121111122121121212222111221222221121112212212122212221111111111111111111111", "positions_angstrom": [[9.522, 5.212, 6.564], [1.116, 10.161, 7.775], [8.882, 2.516, 6.557], [2.489, 9.671, 11.797], [2.77, 6.05, 5.732], [8.203, 3.165, 12.448], [8.828, 3.955, 5.78], [6.67, 3.954, 9.13], [2.35, 8.626, 5.85], [1.227, 9.735, 6.185], [1.604, 8.278, 9.71], [9.676, 5.306, 12.725], [7.623, 1.512, 6.29], [4.207, 8.377, 10.133], [9.323, 7.994, 6.504], [3.385, 4.443, 9.3], [2.025, 3.406, 5.469], [4.542, 7.228, 9.015], [2.175, 1.933, 7.52], [2.819, 0.563, 12.595], [8.419, 1.242, 10.707], [0.861, 1.795, 9.748], [1.722, 0.673, 13.821], [5.944, 7.46, 8.196], [6.15, 8.318, 6.816], [4.339, 0.485, 13.077], [9.705, 6.922, 12.337], [10.498, 8.187, 9.53], [2.603, 1.929, 11.731], [8.635, 5.38, 7.932], [1.447, 2.0, 6.063], [7.553, 9.344, 10.83], [6.072, 2.273, 11.037], [7.76, 8.934, 12.43], [9.426, 3.98, 11.811], [1.506, 2.771, 10.893], [1.71, 0.561, 5.342], [4.226, 3.098, 9.501], [1.089, 6.135, 16.713], [3.375, 7.465, 6.3], [9.518, 6.581, 5.722], [7.418, 1.89, 11.838], [7.717, 8.217, 6.396], [4.29, 5.755, 9.655], [3.365, 7.484, 7.925], [2.111, 4.739, 6.445], [2.808, 9.216, 10.252], [8.258, 4.146, 8.907], [6.875, 0.624, 7.456], [3.033, 4.495, 7.741], [9.944, 7.774, 8.01], [6.926, 1.056, 13.09], [0.312, 3.153, 11.904], [5.924, 9.937, 6.908], [8.842, 2.826, 8.155], [9.942, 9.671, 9.896], [4.935, 7.755, 5.845], [0.576, 4.932, 6.944], [10.242, 9.147, 5.816], [2.882, 0.136, 9.455], [8.464, 10.319, 9.91], [5.753, 2.685, 9.526], [5.98, 1.523, 8.449], [6.279, 9.085, 13.084], [5.793, 0.028, 13.665], [9.049, 4.372, 10.295], [8.992, 9.698, 13.164], [1.67, 0.915, 8.672], [10.326, 1.927, 6.185], [8.086, 10.448, 8.302], [2.093, 4.155, 10.253], [5.802, 0.082, 15.227], [8.91, 4.434, 17.031], [1.402, 3.251, 16.981], [1.392, 4.653, 24.654], [3.079, 1.947, 20.4], [8.398, 6.098, 23.124], [10.203, 6.024, 19.014], [4.561, 3.604, 20.365], [10.204, 7.438, 20.459], [7.733, 8.661, 17.355], [1.248, 1.211, 21.008], [6.64, 2.262, 22.648], [8.498, 4.937, 19.026], [1.386, 2.21, 24.591], [8.523, 6.197, 20.982], [3.141, 3.505, 24.23], [1.909, 9.174, 16.544], [6.642, 3.512, 24.234], [1.478, 6.26, 21.024], [4.895, 9.904, 24.65], [9.625, 2.48, 16.951], [10.139, 7.505, 22.633], [1.161, 10.457, 17.943], [8.554, 8.558, 20.094], [9.966, 0.79, 18.775], [1.176, 4.631, 18.299], [6.284, 2.538, 20.579], [6.645, 10.232, 22.837], [8.398, 9.91, 24.648], [9.911, 2.055, 20.494], [3.145, 4.976, 22.838], [0.491, 0.941, 16.224], [2.16, 7.598, 17.659], [10.142, 10.231, 22.826], [8.534, 7.12, 15.967], [3.14, 2.255, 22.642], [6.878, 6.02, 18.945], [4.896, 0.847, 23.128], [10.145, 8.759, 24.216], [1.393, 0.844, 23.115], [10.134, 2.259, 22.636], [2.858, 5.825, 18.628], [4.005, 8.262, 18.472], [2.648, 0.932, 18.727], [8.394, 2.217, 24.6], [4.896, 6.095, 23.127], [10.106, 3.335, 18.911], [3.147, 8.758, 24.22], [6.656, 7.51, 22.642], [3.149, 7.504, 22.638], [3.147, 10.228, 22.83], [4.889, 4.656, 24.658], [6.437, 1.654, 18.885], [4.988, 6.3, 21.002], [1.395, 7.462, 24.586], [8.093, 3.516, 20.384], [3.292, 5.329, 20.498], [1.537, 2.344, 15.116], [8.405, 7.466, 24.598], [6.644, 4.983, 22.844], [0.983, 8.543, 18.999], [8.393, 0.851, 23.122], [1.394, 6.09, 23.12], [6.779, 7.287, 20.427], [4.888, 2.213, 24.604], [5.885, 8.919, 19.501], [4.9, 7.463, 24.596], [8.394, 4.66, 24.655], [10.144, 4.977, 22.834], [8.319, 0.959, 20.945], [6.65, 8.76, 24.226], [10.141, 3.506, 24.226], [1.396, 9.904, 24.641], [3.998, 3.071, 15.322], [0.16, 9.497, 14.483], [4.831, 1.079, 21.034], [2.052, 3.712, 19.97], [3.556, 1.968, 15.905], [5.78, 1.488, 16.726], [10.27, 3.272, 15.025], [8.148, 7.351, 12.472], [5.173, 3.435, 15.526], [10.106, 7.171, 10.769], [4.978, 9.091, 18.542], [9.93, 5.575, 15.307], [5.152, 10.042, 17.767], [7.836, 10.351, 18.842], [3.096, 6.946, 13.362], [8.024, 1.436, 16.86], [3.184, 7.501, 14.38], [0.117, 7.42, 13.598], [3.113, 3.668, 14.58], [2.992, 6.402, 12.348], [9.701, 8.971, 16.39], [8.625, 8.246, 16.572]]}, "structure_after_r2SCAN": {"cell_angstrom": [10.5, 10.5, 30.0], "elements": "Si O Si O O O O O O Si O O O O Si Si O Si O Si O O O O Si O Si Si O O Si O O Si Si Si O O O Si O Si O O O Si Si Si Si O O O O O O O O O O O Si Si O O Si O O Si O O O O O O O Hf Hf O O Hf O O O Hf O O Hf O Hf O O Hf O Hf O O Hf Hf O O Hf O O Hf O O O O Hf Hf Hf O O O O O Hf O Hf O O O O O O O O Hf Hf O O O Hf Hf Hf O O O O O O Hf Hf O C Dy O O O Dy O O O O C Dy O Dy C O O O O O O C", "tags": "0001010000110101000111100111100111110110010100100001100100011101111000111121211111212121212121111122121121212222111221222221121112212212122212221111111111111111111111", "positions_angstrom": [[9.522, 5.212, 6.564], [1.116, 10.161, 7.775], [8.882, 2.516, 6.557], [2.414, 9.612, 11.754], [2.77, 6.05, 5.732], [8.147, 3.066, 12.449], [8.828, 3.955, 5.78], [6.67, 3.954, 9.13], [2.35, 8.626, 5.85], [1.227, 9.735, 6.185], [1.589, 8.246, 9.681], [9.536, 5.276, 12.672], [7.623, 1.512, 6.29], [4.197, 8.378, 10.124], [9.323, 7.994, 6.504], [3.369, 4.444, 9.304], [2.025, 3.406, 5.469], [4.542, 7.228, 9.015], [2.175, 1.933, 7.52], [2.654, 0.498, 12.575], [8.342, 1.144, 10.744], [0.835, 1.794, 9.732], [1.44, 0.591, 13.674], [5.944, 7.46, 8.196], [6.15, 8.318, 6.816], [4.154, 0.439, 13.123], [9.582, 6.886, 12.217], [10.485, 8.17, 9.518], [2.544, 1.885, 11.718], [8.635, 5.38, 7.932], [1.447, 2.0, 6.063], [7.438, 9.233, 10.653], [6.027, 2.259, 11.019], [7.554, 8.824, 12.255], [9.357, 3.904, 11.821], [1.475, 2.759, 10.889], [1.71, 0.561, 5.342], [4.212, 3.101, 9.481], [0.612, 6.07, 16.417], [3.375, 7.465, 6.3], [9.518, 6.581, 5.722], [7.326, 1.808, 11.847], [7.717, 8.217, 6.396], [4.268, 5.759, 9.662], [3.365, 7.484, 7.925], [2.111, 4.739, 6.445], [2.786, 9.193, 10.227], [8.258, 4.146, 8.907], [6.875, 0.624, 7.456], [3.033, 4.495, 7.741], [9.944, 7.774, 8.01], [6.738, 0.99, 13.07], [0.282, 3.133, 11.924], [5.924, 9.937, 6.908], [8.842, 2.826, 8.155], [9.918, 9.638, 9.931], [4.935, 7.755, 5.845], [0.576, 4.932, 6.944], [10.242, 9.147, 5.816], [2.875, 0.124, 9.446], [8.427, 10.26, 9.895], [5.739, 2.691, 9.513], [5.98, 1.523, 8.449], [6.048, 9.007, 12.838], [5.629, -0.1, 13.576], [9.035, 4.31, 10.301], [8.72, 9.634, 13.011], [1.67, 0.915, 8.672], [10.326, 1.927, 6.185], [8.086, 10.448, 8.302], [2.075, 4.145, 10.261], [5.683, -0.196, 15.133], [8.42, 4.439, 16.702], [0.933, 3.238, 16.703], [0.838, 4.577, 24.296], [2.522, 1.853, 20.058], [7.843, 6.022, 22.766], [9.644, 5.989, 18.65], [4.046, 3.5, 19.992], [9.696, 7.377, 20.093], [7.16, 8.49, 17.028], [0.694, 1.13, 20.668], [6.086, 2.187, 22.29], [7.939, 4.898, 18.706], [0.831, 2.134, 24.234], [7.967, 6.127, 20.612], [2.587, 3.43, 23.873], [1.362, 9.079, 16.19], [6.088, 3.437, 23.877], [0.919, 6.153, 20.664], [4.341, 9.828, 24.293], [9.141, 2.463, 16.646], [9.585, 7.429, 22.275], [0.592, 10.333, 17.657], [8.058, 8.495, 19.73], [9.469, 0.786, 18.459], [0.647, 4.603, 18.023], [5.746, 2.394, 20.218], [6.091, 10.156, 22.48], [7.844, 9.834, 24.291], [9.36, 2.007, 20.158], [2.591, 4.901, 22.481], [0.043, 0.931, 15.939], [1.777, 7.503, 17.301], [9.588, 10.156, 22.469], [8.373, 7.369, 15.533], [2.586, 2.18, 22.285], [6.33, 5.986, 18.571], [4.341, 0.771, 22.771], [9.591, 8.683, 23.859], [0.839, 0.768, 22.758], [9.58, 2.183, 22.279], [2.35, 5.753, 18.329], [3.52, 8.164, 18.266], [2.074, 0.833, 18.397], [7.839, 2.141, 24.242], [4.341, 6.019, 22.77], [9.575, 3.319, 18.601], [2.592, 8.682, 23.863], [6.101, 7.435, 22.284], [2.594, 7.428, 22.28], [2.593, 10.152, 22.472], [4.335, 4.58, 24.301], [5.917, 1.474, 18.543], [4.464, 6.227, 20.64], [0.84, 7.386, 24.228], [7.516, 3.433, 20.01], [2.779, 5.22, 20.179], [1.096, 2.345, 14.862], [7.851, 7.391, 24.241], [6.09, 4.907, 22.487], [0.526, 8.438, 18.663], [7.839, 0.775, 22.764], [0.84, 6.014, 22.762], [6.23, 7.239, 20.055], [4.334, 2.137, 24.247], [5.431, 8.934, 19.12], [4.346, 7.387, 24.239], [7.84, 4.585, 24.298], [9.59, 4.901, 22.477], [7.777, 0.894, 20.587], [6.096, 8.684, 23.869], [9.586, 3.431, 23.869], [0.842, 9.828, 24.284], [3.584, 3.047, 15.071], [-0.161, 9.45, 14.402], [4.272, 0.981, 20.681], [1.524, 3.623, 19.649], [3.134, 1.939, 15.642], [5.288, 1.374, 16.442], [9.83, 3.251, 14.743], [7.998, 7.255, 12.297], [4.778, 3.367, 15.238], [10.046, 7.098, 10.675], [4.445, 9.055, 18.237], [9.471, 5.551, 15.062], [4.458, 9.987, 17.431], [7.418, 10.263, 18.453], [3.234, 6.636, 14.296], [7.538, 1.461, 16.565], [3.282, 6.928, 15.434], [-0.028, 7.434, 13.444], [2.693, 3.682, 14.374], [3.202, 6.364, 13.18], [9.106, 9.285, 16.359], [8.175, 8.357, 16.32]]}, "notes_on_the_results": {"known_limit": "Where our DFT code holds a lanthanide's 4f shell in the core, it uses pslibrary's PAW files with an added f projector. That projector was set by agreement with VASP, so a repeat in VASP isn't wholly independent. "}, "run_times": ["melt and quench of 2 cells with the learned potential PET-MAD, 64 runs (166 atoms): 3,417 to 6,874 s each on 4 vCPUs (AMD EPYC, Intel Xeon).", "r²SCAN relaxation in our DFT code, 124 runs (166 atoms): 164 to 922 s each on 16 vCPUs (AMD EPYC, Intel Xeon).", "HSE06 single point in our DFT code, 4 runs (166 atoms): 474 to 797 s each on 16 vCPUs (AMD EPYC, Intel Xeon)."]}